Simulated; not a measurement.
{"material": "amorphous SiO₂/largely crystalline HfO₂ with an oxide layer of 75% Ho and 25% Ce", "family": "dipole layers between amorphous silica and largely crystalline hafnia", "design": {"dopant": "Ho", "codopant": "Ce", "share": 25}, "added_cations_1e14_per_cm2": {"Ce": 1.81, "Ho": 5.44}, "method": "Learned potentials made this structure. NEP89 quenched the two films, and PET-MAD relaxed them, and then, with every mass set to 25 u, melted the middle of the stack at 5000 K, held it at 3200 K for 4.5 ps, cooled it to 1400 K in 9 ps and then to 100 K, and relaxed it. r²SCAN in our DFT code at 500 eV (PAW, Γ point, dipole correction) then relaxed it for up to 12 steps, towards 0.12 eV/Å. Atoms tagged 0 stayed where the potentials put them, and those tagged 2 moved as one body. The undoped stacks' and crystalline oxides' values were calculated beforehand in our DFT code, with the same PAW files. A threshold shift is the vacuum step of a blank, which is the same stack with a layer of HfO₂, less this stack's. The learned potential is poor for open 4f shells, so it melted Y in place of Ho, and only the DFT relaxation tells the two apart. There Ho is trivalent, with its 4f electrons held in the core, so their levels are left out of the gap.", "check_against_measurements": "This method missed its check: for six elements, differences between mean shifts were 0.32 V off, where 0.25 was allowed and predicting no change gives 0.44. That supports a large change's direction, and not its size. The other quantities are unchecked. No measured shift was compared for Ce. No measured shift was compared for Ho.", "limits": "There is no silicon channel, gate metal or fixed charge, and the layer was put at the interface by hand. The potentials have no explicit long-range electrostatics. PET-MAD's energies favour large dipoles more than r²SCAN's do, so it probably exaggerates differences between layers. The slab's free faces can set its gap. The melt's height is fixed by an assumed volume for each oxide, which the added thickness mostly repeats.", "note": "This is one small glass. Its step scatters from glass to glass by 0.6 to 1.2 V, depending on the layer, so only the mean of many is a prediction. A state's shares are as our DFT code divides it among the atoms, and another division would give other shares.", "caution": "Some of these results are doubtful; see the notes after them.", "zero_of_the_shifts": "The blank only adds HfO₂ to HfO₂, which should shift nothing, yet its vacuum step lies 0.26 ± 0.05 V from that of the stack with no layer, for an unknown cause. So the zero of these shifts is unsure by about that much, and those from the blank were mostly more negative than the measured ones.", "threshold_shift_of_all_cells_V": {"mean": -0.411, "standard_error": 0.067, "cells": 126, "mean_from_the_stack_with_no_layer": -0.133}, "r2SCAN": {"vacuum_step_hafnia_less_silica_eV": -1.92, "slab_gap_eV": 1.875, "highest_filled_state_shares": {"O": 0.94, "Si": 0.02, "Hf": 0.01, "Ho": 0.02, "Ce": 0.01}, "lowest_empty_state_shares": {"O": 0.03, "Si": 0.0, "Hf": 0.0, "Ho": 0.0, "Ce": 0.96}, "threshold_shift_V": -0.025, "largest_force_left_eV_per_angstrom": 0.195, "dopants": {"Ce": {"effective_coordination_number": 4.44, "oxygen_bond_angstrom": 2.183, "share_of_its_oxygens_on_Si": 0.0, "share_of_its_oxygens_on_Hf": 0.56}, "Ho": {"effective_coordination_number": 5.41, "oxygen_bond_angstrom": 2.245, "share_of_its_oxygens_on_Si": 0.46, "share_of_its_oxygens_on_Hf": 0.42}}, "Si_O_Si_bridges": 41, "oxygens_on_one_Si": 14, "O_O_bonds": 0}, "structure_from_the_learned_potentials": {"cell_angstrom": [10.5, 10.5, 29.0], "elements": "O O O O O Si Si O Si Si Si Si O O O O O O Si O O O Si O Si Si O Si Si O O O O O O Si O O O O Si O O O O Si Si Si O O O Si Si Si O O O O O O O Si O O O Si O O Si Si O O Hf Hf O Hf Hf O Hf O O O O O Hf O O O O Hf O O Hf Hf Hf Hf Hf O Hf O O Hf Hf O O O O O O O O Hf O O Hf O Hf O O O O O Hf O O Hf O O O O O Hf O O O O Hf O Hf O O O Hf O O Ho O Ho O O O O Ce Ho Ce Ho O O O O O O Ho Ho O", "tags": "111000101010110100111100010011000101110011101011010100111101110001110000212121122211121111122121111122212111222222222221211111122122211121121222111111111111111111111", "positions_angstrom": [[7.018, 0.651, 9.188], [1.376, 7.675, 9.757], [0.54, 7.211, 13.326], [3.056, 2.138, 5.158], [9.836, 2.84, 7.451], [6.588, 8.017, 8.408], [9.808, 6.67, 12.394], [6.633, 6.939, 7.203], [2.807, 8.239, 9.236], [5.746, 5.693, 6.715], [7.981, 4.533, 12.497], [9.728, 3.36, 5.896], [9.095, 10.059, 10.381], [3.959, 10.147, 12.833], [7.892, 8.933, 8.253], [2.004, 0.124, 11.267], [4.562, 0.267, 6.325], [6.863, 2.815, 7.391], [7.116, 6.912, 11.354], [1.687, 4.776, 13.176], [2.058, 2.765, 11.498], [6.57, 7.453, 9.927], [1.737, 2.535, 5.992], [1.404, 1.349, 7.068], [3.181, 6.99, 6.571], [0.996, 6.083, 9.894], [0.522, 5.616, 8.4], [4.098, 9.515, 7.192], [9.498, 2.117, 13.343], [10.466, 1.264, 12.251], [2.936, 9.624, 8.344], [5.341, 8.984, 8.081], [10.031, 4.957, 6.022], [10.231, 4.949, 15.863], [1.696, 6.51, 6.17], [1.115, 1.52, 11.091], [8.223, 7.33, 15.866], [2.207, 9.133, 15.331], [3.284, 7.019, 8.206], [5.412, 4.876, 8.077], [3.625, 10.142, 11.258], [0.574, 1.695, 9.58], [8.588, 7.691, 11.849], [1.871, 3.975, 6.76], [7.539, 5.34, 11.151], [6.883, 3.196, 5.796], [2.521, 4.293, 11.885], [5.04, 4.217, 13.629], [3.531, 8.483, 6.069], [6.643, 4.084, 13.258], [0.426, 2.668, 5.036], [3.132, 8.292, 16.359], [5.512, 3.273, 8.191], [0.095, 1.511, 8.023], [10.318, 6.006, 10.999], [8.978, 3.288, 12.328], [2.214, 5.208, 10.546], [4.103, 4.369, 12.278], [6.562, 4.777, 5.666], [4.491, 0.562, 10.271], [6.546, 0.957, 11.752], [8.387, 10.273, 8.984], [9.449, 0.382, 7.926], [4.343, 6.039, 5.991], [8.344, 2.953, 5.188], [5.976, 1.247, 10.27], [5.647, 2.764, 9.726], [3.562, 8.616, 10.641], [0.892, 5.282, 6.862], [4.426, 1.811, 5.949], [4.299, 2.592, 7.372], [5.72, 2.302, 5.101], [7.318, 1.825, 23.534], [0.256, 3.03, 19.84], [2.065, 0.682, 23.954], [0.195, 8.122, 19.74], [3.817, 1.832, 23.534], [5.564, 6.82, 20.318], [8.942, 0.389, 18.706], [2.062, 5.935, 23.962], [0.315, 3.085, 21.955], [9.065, 8.375, 23.903], [2.12, 4.318, 20.23], [2.376, 6.776, 16.309], [3.64, 2.93, 19.849], [5.57, 0.681, 23.957], [6.832, 6.854, 18.116], [8.821, 0.649, 16.669], [2.165, 9.554, 20.231], [7.497, 3.083, 19.833], [9.965, 9.596, 13.855], [0.312, 5.61, 22.147], [3.813, 7.085, 23.531], [1.891, 0.392, 18.46], [9.066, 9.743, 22.425], [5.546, 5.515, 18.794], [7.259, 8.055, 19.771], [0.398, 6.873, 18.084], [1.294, 5.611, 14.932], [9.13, 4.283, 20.307], [9.063, 5.933, 23.964], [0.314, 1.828, 23.534], [5.566, 9.746, 22.428], [5.546, 3.936, 20.271], [5.565, 5.937, 23.961], [7.557, 9.354, 18.132], [8.971, 7.026, 19.68], [3.882, 6.658, 18.413], [7.318, 0.36, 22.136], [5.564, 3.123, 23.908], [9.066, 3.12, 23.917], [2.064, 9.749, 22.425], [2.062, 8.376, 23.897], [0.314, 8.336, 21.944], [7.316, 7.082, 23.534], [0.314, 0.363, 22.139], [9.065, 4.492, 22.442], [7.324, 3.083, 21.955], [5.561, 8.378, 23.903], [3.151, 9.15, 17.855], [3.816, 8.337, 21.945], [1.934, 1.766, 19.973], [0.562, 2.91, 16.442], [0.213, 9.658, 18.364], [0.578, 4.18, 18.17], [3.722, 8.117, 19.856], [0.109, 1.712, 18.182], [7.32, 8.332, 21.947], [3.814, 5.609, 22.148], [4.002, 1.369, 18.574], [3.818, 0.363, 22.141], [5.565, 4.497, 22.439], [2.067, 3.123, 23.909], [8.992, 9.498, 20.31], [2.098, 1.526, 16.688], [2.164, 4.03, 15.858], [0.313, 7.084, 23.531], [7.263, 4.324, 18.263], [2.012, 5.728, 18.433], [9.064, 0.676, 23.955], [7.003, 1.393, 18.824], [7.317, 5.609, 22.147], [2.062, 4.496, 22.438], [3.817, 3.085, 21.952], [6.151, 7.163, 12.577], [8.883, 5.94, 17.599], [4.682, 2.75, 14.266], [8.38, 10.003, 12.338], [3.895, 4.113, 18.194], [5.32, 0.949, 16.099], [8.93, 5.622, 13.297], [8.222, 1.237, 13.773], [8.791, 9.389, 15.669], [1.506, 9.326, 13.398], [5.588, 10.415, 17.854], [6.178, 7.26, 14.751], [5.43, 9.41, 20.022], [7.015, 9.396, 14.264], [4.698, 8.302, 15.977], [4.919, 5.369, 14.741], [10.396, 2.47, 14.622], [9.116, 1.8, 20.155], [5.766, 0.774, 13.879], [3.913, 2.717, 16.37], [1.961, 6.985, 20.035]]}, "structure_after_r2SCAN": {"cell_angstrom": [10.5, 10.5, 29.0], "elements": "O O O O O Si Si O Si Si Si Si O O O O O O Si O O O Si O Si Si O Si Si O O O O O O Si O O O O Si O O O O Si Si Si O O O Si Si Si O O O O O O O Si O O O Si O O Si Si O O Hf Hf O Hf Hf O Hf O O O O O Hf O O O O Hf O O Hf Hf Hf Hf Hf O Hf O O Hf Hf O O O O O O O O Hf O O Hf O Hf O O O O O Hf O O Hf O O O O O Hf O O O O Hf O Hf O O O Hf O O Ho O Ho O O O O Ce Ho Ce Ho O O O O O O Ho Ho O", "tags": "111000101010110100111100010011000101110011101011010100111101110001110000212121122211121111122121111122212111222222222221211111122122211121121222111111111111111111111", "positions_angstrom": [[6.978, 0.668, 9.079], [1.37, 7.702, 9.78], [0.279, 7.188, 13.036], [3.056, 2.138, 5.158], [9.836, 2.84, 7.451], [6.588, 8.017, 8.408], [9.612, 6.54, 12.113], [6.633, 6.939, 7.203], [2.818, 8.243, 9.234], [5.746, 5.693, 6.715], [7.784, 4.35, 12.297], [9.728, 3.36, 5.896], [8.939, 10.099, 10.454], [4.141, 10.332, 12.689], [7.892, 8.933, 8.253], [2.038, 0.138, 11.176], [4.562, 0.267, 6.325], [6.863, 2.815, 7.391], [6.896, 6.832, 11.28], [1.622, 4.787, 13.048], [2.166, 2.793, 11.413], [6.389, 7.438, 9.887], [1.737, 2.535, 5.992], [1.404, 1.349, 7.068], [3.181, 6.99, 6.571], [1.0, 6.1, 9.843], [0.522, 5.616, 8.4], [4.098, 9.515, 7.192], [9.298, 1.998, 12.981], [10.581, 1.246, 12.196], [2.936, 9.624, 8.344], [5.341, 8.984, 8.081], [10.031, 4.957, 6.022], [9.678, 5.04, 15.522], [1.696, 6.51, 6.17], [1.203, 1.564, 11.027], [7.883, 7.421, 15.588], [1.725, 9.394, 14.83], [3.284, 7.019, 8.206], [5.412, 4.876, 8.077], [3.67, 10.175, 11.183], [0.58, 1.734, 9.562], [8.423, 7.523, 11.559], [1.871, 3.975, 6.76], [7.147, 5.236, 11.088], [6.883, 3.196, 5.796], [2.529, 4.351, 11.798], [4.945, 4.293, 13.542], [3.531, 8.483, 6.069], [6.53, 3.866, 13.203], [0.426, 2.668, 5.036], [2.541, 8.498, 15.902], [5.512, 3.273, 8.191], [0.095, 1.511, 8.023], [10.223, 5.879, 10.791], [8.71, 3.093, 11.904], [2.228, 5.258, 10.473], [4.104, 4.556, 12.155], [6.562, 4.777, 5.666], [4.429, 0.55, 10.062], [6.409, 0.931, 11.621], [8.362, 10.294, 8.983], [9.449, 0.382, 7.926], [4.343, 6.039, 5.991], [8.344, 2.953, 5.188], [5.905, 1.238, 10.14], [5.624, 2.79, 9.722], [3.578, 8.618, 10.638], [0.892, 5.282, 6.862], [4.426, 1.811, 5.949], [4.299, 2.592, 7.372], [5.72, 2.302, 5.101], [6.636, 1.924, 23.084], [-0.444, 3.117, 19.438], [1.383, 0.781, 23.503], [-0.447, 8.242, 19.275], [3.135, 1.931, 23.083], [4.925, 6.892, 19.828], [8.233, 0.522, 18.317], [1.38, 6.034, 23.511], [-0.368, 3.184, 21.505], [8.383, 8.474, 23.453], [1.468, 4.41, 19.766], [1.796, 7.01, 15.784], [2.991, 3.006, 19.418], [4.887, 0.78, 23.507], [6.162, 6.955, 17.576], [8.116, 0.805, 16.291], [1.448, 9.634, 19.776], [6.802, 3.185, 19.402], [9.472, 9.406, 13.507], [-0.37, 5.709, 21.696], [3.13, 7.184, 23.081], [1.218, 0.51, 18.04], [8.383, 9.842, 21.974], [4.899, 5.595, 18.296], [6.609, 8.111, 19.302], [-0.19, 7.006, 17.627], [0.786, 5.7, 14.604], [8.427, 4.385, 19.884], [8.38, 6.032, 23.514], [-0.368, 1.927, 23.084], [4.884, 9.845, 21.978], [4.881, 4.054, 19.842], [4.882, 6.036, 23.51], [6.924, 9.436, 17.727], [8.332, 7.117, 19.201], [3.187, 6.714, 17.981], [6.635, 0.459, 21.686], [4.882, 3.222, 23.458], [8.384, 3.219, 23.466], [1.382, 9.848, 21.975], [1.379, 8.475, 23.447], [-0.368, 8.435, 21.494], [6.633, 7.181, 23.083], [-0.368, 0.462, 21.688], [8.382, 4.591, 21.992], [6.642, 3.182, 21.505], [4.879, 8.477, 23.453], [2.451, 9.253, 17.432], [3.133, 8.436, 21.495], [1.262, 1.871, 19.554], [-0.062, 3.082, 16.127], [-0.487, 9.76, 17.848], [-0.238, 4.349, 17.844], [3.036, 8.178, 19.408], [-0.563, 1.82, 17.791], [6.637, 8.431, 21.497], [3.132, 5.708, 21.698], [3.328, 1.43, 18.162], [3.136, 0.462, 21.691], [4.883, 4.596, 21.988], [1.384, 3.222, 23.458], [8.353, 9.588, 19.868], [1.444, 1.629, 16.301], [1.599, 4.228, 15.781], [-0.369, 7.183, 23.08], [6.619, 4.411, 17.828], [1.338, 5.784, 18.035], [8.381, 0.776, 23.504], [6.315, 1.473, 18.434], [6.634, 5.708, 21.697], [1.38, 4.595, 21.987], [3.134, 3.184, 21.501], [6.102, 7.384, 12.538], [8.323, 5.964, 17.216], [4.351, 2.901, 14.124], [7.771, 9.694, 12.191], [3.325, 4.148, 17.78], [4.742, 1.037, 15.78], [8.84, 5.411, 12.996], [8.099, 1.053, 13.436], [8.532, 9.476, 15.483], [0.932, 9.394, 12.924], [4.929, 10.427, 17.43], [5.819, 7.482, 14.74], [4.752, 9.473, 19.562], [6.648, 9.552, 14.294], [4.148, 8.5, 15.72], [4.933, 5.474, 14.616], [9.964, 2.645, 14.281], [8.425, 1.904, 19.765], [5.676, 1.038, 13.748], [3.286, 2.733, 16.047], [1.29, 7.067, 19.626]]}, "notes_on_the_results": {"known_limit": "Where our DFT code holds a lanthanide's 4f shell in the core, it uses pslibrary's PAW files with an added f projector. That projector was set by agreement with VASP, so a repeat in VASP isn't wholly independent. "}, "run_times": ["melt and quench of 2 cells with the learned potential PET-MAD, 64 runs (165 atoms): 2,097 to 5,542 s each on 4 vCPUs (AMD EPYC, Intel Xeon).", "r²SCAN relaxation in our DFT code, 128 runs (165 atoms): 341 to 6,477 s each on 16 vCPUs (AMD EPYC, Intel Xeon).", "HSE06 single point in our DFT code, 4 runs (165 atoms): 601 to 777 s each on 16 vCPUs (AMD EPYC)."]}